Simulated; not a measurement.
{"formula": "IrSbSe", "space_group": "P2_13", "property": "point defect", "of": {"defect": "interstitial H"}, "method": {"name": "r²SCAN supercell at one k-point, searched from several starting structures in PBEsol, corrected for its size, and set against HSE06's band edges", "program": "VASP 6.6.1, with our DFT code for the band edges and the permittivity, and pydefect 0.10.1 for the correction", "known_error": "Hydrogen's levels were 0.07 eV from measured ones on average in eight semiconductors; formation energies were 0.5 eV off for Schottky and Frenkel pairs, nearly all in halides, and a like calculation of neutral oxygen vacancies was 0.8 eV off."}, "notes": ["H₂ is taken as no richer than at 1000 K and 1 bar, and all else is at 0 K.", "Only its likeliest places were calculated, so a lower one may have been missed. Only the nearest neighbours are listed, so longer bonds may be left out.", "The remaining notes are on the crystal's structure and ground state.", "The gap in r²SCAN is typically 20 to 30% too narrow, by our tests."], "caution": "Some of these results are doubtful; see the notes after them.", "structure": {"cell": {"a": 6.229}, "sites": [["Ir", "4a", 0.254, 0.254, 0.254], ["Sb", "4a", 0.626, 0.626, 0.626], ["Se", "4a", 0.8703, 0.8703, 0.8703]], "relaxed_in": "r²SCAN", "starting_structure": "a calculated one from the Materials Project"}, "values": {"host_band_gap_eV": 1.91, "stable_charges": [1, -1], "transition_levels": [{"charges": "+1/-1", "above_valence_band_eV": 1.48, "below_conduction_band_eV": 0.42}], "formation_energy_with_fermi_level_at_valence_band_top_eV": {"+1": 0.53, "0": 2.28, "-1": 3.49}, "formation_energy_with_fermi_level_in_mid_gap_eV": 1.48, "growth_for_these_energies": {"favours_the_defect": "most", "chemical_potentials_from_elements_at_0_K_eV": {"H": -0.71}, "in_equilibrium_with": ["H₂ gas at 1000 K and 1 bar"]}, "capture_of_a_carrier": {"charge_before": -1, "captures": "hole", "zero_phonon_line_eV": 1.21, "relaxation_energy_eV": 0.36, "mean_phonon_energy_meV": 124, "huang_rhys_factor": null, "classical_barrier_to_nonradiative_capture_eV": 0.51, "emission_peak_if_radiative_eV": 0.85, "emission_width_at_300_K_eV": 0.5}}, "ground_state": {"method": "r²SCAN", "program": "our DFT code", "energy_above_hull_meV_per_atom": 0, "magnetic_order": "none"}, "notes_on_the_results": {"notes": ["Charges from +1 to −1 were calculated, in a supercell of 48 atoms whose images lie 10.8 Å apart. There, at one mean-value k-point, away from Γ, VASP relaxed 13 defect structures with PBEsol, and then, with r²SCAN, the best at each charge that the defect held. A relaxation stops, often at its first step in the second functional, once it is predicted to gain under 4 meV more in the first or 8 meV in the second, and that gain is counted. One that runs out of steps may have up to 50 meV left. The size correction (after Kumagai and Oba) uses a static permittivity of 20.", "Aligned by the mean electrostatic potential, HSE06's valence-band top lies 0.27 eV below r²SCAN's, and its conduction-band bottom 0.17 eV above r²SCAN's, whose gap is 1.47 eV with the supercell's settings. These values leave out spin–orbit coupling, which narrows the ground state's gap by 0.07 eV. Unless it is said below, a deep level stays put while those edges move, so its depth changes by that edge's shift.", "The level (+1/−1) takes more than one electron at once (negative U), and there the charge 0 lies 0.27 eV higher.", "At a charge of +1, it has 1 Ir at 1.56 Å. At a charge of −1, it has 1 Sb at 1.79 Å and 1 Ir at 1.99 Å.", "At a charge of −1 the defect can capture a hole from the valence-band top, which frees 1.21 eV. The atoms then move, by 1.6 amu^½ Å in mass-weighted distance, and give 0.36 eV to phonons, so the emission peaks at 0.85 eV. Of that relaxation, 0.02 eV is the correction for the cell's size, mostly for the ions' polarisation beyond it. The motion and its forces are only those within the cell. By the forces that set off that motion, the phonons' mean energy is 124 meV, and so the Huang–Rhys factor is 2.9. That makes the band 0.50 eV wide at half its height in the cold, and 0.50 eV at 300 K. The two states' parabolas cross 0.51 eV up, which is the classical barrier to capture without light. Any error in HSE06's gap passes into these energies. This capture is at the level (0/−1), 1.21 eV above the valence-band top and 0.69 eV below the conduction-band bottom. That isn't among the levels above, since the state at a charge of 0 misses being stable by 0.27 eV where it comes nearest. In that state, with one unpaired electron, it has 1 Ir at 1.69 Å. Stiff modes rule the phonons' mean energy, and far softer ones the atoms' motion, so that Huang–Rhys factor can't be trusted. In our tests in GaN, this method's emission peaks were 0.15 to 0.9 eV too low.", "Another form of this crystal is 2 meV per atom lower, so this one may be unstable to a distortion that this supercell can't hold."]}, "run_times": {"this_property": ["Our DFT code, r²SCAN single point (12 atoms, 54 k-points): 10 s on 4 vCPUs (AMD EPYC).", "Our DFT code, HSE06 single point with band energies (12 atoms, 54 k-points, bands at 4 k-points): 95 s on 16 vCPUs (AMD EPYC).", "Our DFT code, r²SCAN single point with band energies (12 atoms, 5×5×5 k-mesh, bands at 4 k-points): 13 s on 4 vCPUs (AMD EPYC).", "Our DFT code, r²SCAN DFPT Γ-point phonons, permittivity and Born charges with their ground state (12 atoms, 54 k-points, further k-points of its own for the field's response): 41 s on 16 vCPUs (AMD EPYC).", "pydefect, finite-size charge corrections, 14 runs: 2 to 3 s each on 4 vCPUs, summing to 30 s.", "Its runs, timed or not, include those on the perfect crystal, and any on an element, but not those behind its hull of competing phases."]}}